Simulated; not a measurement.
{"formula": "Cu3PS4", "space_group": "Pmn2_1", "property": "point defect", "of": {"defect": "As on S's site", "site": ["S", "4b", 0.2372, 0.668, 0.6183]}, "method": {"name": "r²SCAN supercell at one k-point, searched from several starting structures in PBEsol, corrected for its size, and set against HSE06's band edges", "program": "VASP 6.6.1, with our DFT code for the band edges and the permittivity, and pydefect 0.10.1 for the correction", "known_error": "Twenty-four acceptors' levels were 0.26 eV from measured ones on average, and mostly too deep; formation energies were 0.5 eV off for Schottky and Frenkel pairs, nearly all in halides, and a like calculation of neutral oxygen vacancies was 0.8 eV off."}, "notes": ["Only the nearest neighbours are listed, so longer bonds may be left out.", "The remaining notes are on the crystal's structure and ground state.", "r²SCAN puts Cu's and Ag's filled d levels too high, so such a compound's gap is typically 0.6 to 1.1 eV too narrow, and can close."], "caution": "Some of these results are doubtful; see the notes after them.", "values": {"host_band_gap_eV": 2.24, "stable_charges": [0, -1], "transition_levels": [{"charges": "0/-1", "above_valence_band_eV": 0.33, "below_conduction_band_eV": 1.91}], "formation_energy_with_fermi_level_at_valence_band_top_eV": {"0": 1.55, "-1": 1.88}, "formation_energy_with_fermi_level_in_mid_gap_eV": 0.76, "growth_for_these_energies": {"favours_the_defect": "most", "chemical_potentials_from_elements_at_0_K_eV": {"As": -0.01, "S": -0.63}, "in_equilibrium_with": ["solid Cu₂P from Alexandria", "solid CuP₂ from the Materials Project", "solid CuAsS from the Materials Project"]}, "unpaired_electrons": {"0": 1, "-1": 0}}, "structure": {"cell": {"a": 7.22, "b": 6.291, "c": 6.038}, "sites": [["Cu", "2a", 0, 0.1514, 0], ["Cu", "4b", 0.2471, 0.3248, 0.4924], ["P", "2a", 0, 0.8256, 0.5027], ["S", "2a", 0, 0.1355, 0.6231], ["S", "2a", 0, 0.8213, 0.158], ["S", "4b", 0.2372, 0.668, 0.6183]], "relaxed_in": "r²SCAN", "starting_structure": "a measured one from the Crystallography Open Database"}, "ground_state": {"method": "r²SCAN", "program": "our DFT code", "energy_above_hull_meV_per_atom": 0, "magnetic_order": "none"}, "notes_on_the_results": {"notes": ["Charges from +3 to −1 were calculated, in a supercell of 64 atoms whose images lie 11.3 Å apart. There, at one mean-value k-point, away from Γ, VASP relaxed 14 defect structures with PBEsol, and then, with r²SCAN, the best at each charge that the defect held. A relaxation stops, often at its first step in the second functional, once it is predicted to gain under 4 meV more in the first or 8 meV in the second, and that gain is counted. One that runs out of steps may have up to 50 meV left. The size correction (after Kumagai and Oba) uses a static permittivity of 9.6 to 10.2 by axis. Of three sites it is on the one that is lowest at a charge of −1, by 0.19 and 0.23 eV in PBEsol. Its other charges were started only there, and on another site its levels may differ.", "Aligned by the mean electrostatic potential, HSE06's valence-band top lies 0.69 eV below r²SCAN's, and its conduction-band bottom 0.15 eV above r²SCAN's, whose gap is 1.40 eV with the supercell's settings. Unless it is said below, a deep level stays put while those edges move, so its depth changes by that edge's shift.", "At a charge of 0 the hole has a wide orbital made of the band's own states, so that hole's energy is counted from the valence-band top, and moves with it from r²SCAN to HSE06.", "At a charge of −1, it has 1 P at 2.21 Å and 3 Cu at 2.31 to 2.34 Å, where S had 1 P at 2.10 Å and 3 Cu at 2.26 to 2.32 Å. At a charge of 0, with one unpaired electron and 51% of the atoms' spin on one As and three Cu, it has 1 P at 2.25 Å and 3 Cu at 2.29 to 2.40 Å, where S had 1 P at 2.10 Å and 3 Cu at 2.26 to 2.32 Å.", "The following capture's numbers are only for information, and aren't settled, since a carrier has a wide orbital, which so small a cell confines. At a charge of 0 the defect can capture an electron from the conduction-band bottom, which frees 1.91 eV. The atoms then move, by 1.1 amu^½ Å in mass-weighted distance, and give 0.09 eV to phonons, so the emission peaks at 1.82 eV. Of that relaxation, 0.02 eV is the correction for the cell's size, mostly for the ions' polarisation beyond it. The motion and its forces are only those within the cell. They relax too little within the cell for the phonons' energy to be told from noise, but by a classical estimate the band is 0.16 eV wide at half its height at 300 K. As it came, that energy is 42 meV, for a Huang–Rhys factor of 2.2, which is only for information. The two states' parabolas cross 9.2 eV up, which is the classical barrier to capture without light. Any error in HSE06's gap passes into these energies.", "With the Fermi level at the valence-band top, the formation energy is 2.18 eV at a charge of +2 and 1.72 eV at +1. By these runs those charges are never stable, and in a larger cell the defect may not keep them.", "With the Fermi level less than 0.36 eV below the conduction-band bottom its energy is below zero, so it would form until it had pushed the Fermi level back."]}, "run_times": {"this_property": ["Our DFT code, r²SCAN single point (16 atoms, 36 k-points): 8 s on 4 vCPUs (AMD EPYC).", "Our DFT code, HSE06 single point with band energies (16 atoms, 54 k-points, bands at 3 k-points): 85 s on 16 vCPUs (AMD EPYC).", "Our DFT code, r²SCAN single point with band energies (16 atoms, 64 k-points, bands at 4 k-points): 13 s on 4 vCPUs (AMD EPYC).", "Our DFT code, r²SCAN DFPT Γ-point phonons, permittivity and Born charges with their ground state (16 atoms, 96 k-points, further k-points of its own for the field's response): 80 s on 16 vCPUs (AMD EPYC).", "pydefect, finite-size charge corrections, 17 runs: 2 to 3 s each on 4 vCPUs, summing to 42 s.", "Its runs, timed or not, include those on the perfect crystal, and any on an element, but not those behind its hull of competing phases."]}}